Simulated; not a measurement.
{"formula": "Ru2Si3", "space_group": "P-4c2", "property": "band gap", "method": {"name": "HSE06, without phonons or spin–orbit coupling, but for the values that name the coupling", "program": "dft"}, "notes": ["The remaining notes are on the crystal's structure and ground state.", "A real form can lie above another if it is made at high pressure or temperature. DFT can also misrank two forms, as r²SCAN puts rutile above anatase, and hcp Co above bcc."], "values": {"band_gap_eV": 0.87, "gap_type": "direct", "valence_top_at": "Γ", "conduction_bottom_at": "Γ", "least_direct_gap_eV": 0.87, "band_gap_with_spin_orbit_eV": 0.87}, "measured": ["Measured: band gap 0.44 eV (tetragonal (high-temperature), high-temperature phase, from resistivity, resistivity vs temperature).", "Measured: band gap 0.44 eV (high-temperature, thermal gap).", "Measured: band gap 0.44 eV (tetragonal, high-temperature phase, above 1200 K, high-temperature resistivity)."], "structure": {"cell": {"a": 5.568, "c": 8.861}, "sites": [["Ru", "2a", 0, 0, 0.25], ["Ru", "2d", 0.5, 0.5, 0], ["Ru", "4i", 0, 0.5, 0.1275], ["Si", "4e", 0.3286, 0.3286, 0.25], ["Si", "8j", 0.1443, 0.2963, 0.907]], "relaxed_in": "r²SCAN", "starting_structure": "a calculated one from the Materials Project"}, "ground_state": {"method": "r²SCAN", "program": "dft", "energy_above_hull_meV_per_atom": 27, "band_gap_eV": 0.52, "magnetic_order": "none"}, "notes_on_the_results": {"notes": ["Spin–orbit coupling doesn't change the gap in r²SCAN on this structure, and so is taken not to change HSE06's.", "The remaining notes are on the crystal's structure and ground state.", "The crystal lies 27 meV per atom above another structure of this formula, one from the Materials Project in space group Pbcn."], "on_the_method": {"known_error": "In our tests on 13 compounds of Ru, Rh or Os without moments, to which it gave under 2.3 eV, HSE06's gap was always wider than the measured one, by 0.35 eV on average."}}, "run_times": {"this_property": ["HSE06 single point with band energies (20 atoms, 75 k-points, bands at 2 k-points): 40 s on 16 vCPUs (AMD EPYC).", "r²SCAN+SOC single point with band energies (20 atoms, 75 k-points, with a search for the band edges over many further k-points): 56 s on 16 vCPUs (AMD EPYC).", "Together these used 26 vCPU-minutes.", "Of these, the runs added for a study of the band edges with spin–orbit coupling (methods run: r²SCAN+SOC) used 15 vCPU-minutes.", "A calculation may also rest on runs that weren't added for it."]}}